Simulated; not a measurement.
{"formula": "HfMo2O8", "space_group": "P-3m1", "property": "large polarons", "method": {"name": "r²SCAN+rVV10, by Fröhlich's model and Feynman's solution of it, from the band masses, the Born charges and the vibrations at Γ, with the response to a field in r²SCAN", "program": "dft", "known_error": "In our tests on six simple semiconductors and halides, the electrons' coupling lay within 20% of the value that follows from measurements in five (listed by Devreese, arXiv:cond-mat/0004497) and was half of it in CuCl (whose measured phonon we took from memory), and holes, edges of d or f bands and compounds of Pb, Bi or Po weren't tested."}, "notes": ["Spin–orbit coupling is left out. Where an edge is made of the levels of Hf, other than s levels, it can change that carrier's mass severalfold, and the other values change with the mass.", "Masses are in electron masses, at the polar phonons' energy from each band edge, and α is the Fröhlich coupling. The model leaves out short-range forces, which can trap a carrier whatever its α.", "Here k is in the reciprocal vectors of the cell that is given.", "The remaining notes are on the crystal's structure and ground state.", "In a wide-gap oxide of Ti, V, Nb, Ta, Mo or W, the gap in r²SCAN+rVV10 is typically 0 to 15% below the measured edge of absorption, by our tests."], "caution": "Some of these results are doubtful; see the notes after them.", "structure": {"cell": {"a": 5.878, "c": 5.637}, "sites": [["Hf", "1a", 0, 0, 0], ["Mo", "2d", "1/3", "2/3", 0.3065], ["O", "2d", "1/3", "2/3", 0.6082], ["O", "6i", 0.1669, 0.8331, 0.2066]], "relaxed_in": "r²SCAN+rVV10", "starting_structure": "a calculated one from the Open Quantum Materials Database"}, "values": {"electron_frohlich_coupling": 2.72, "electron_polaron_binding_meV": 190, "electron_polaron_mass_m_e": 2.2, "hole_frohlich_coupling": 4.85, "hole_polaron_binding_meV": 352, "hole_polaron_mass_m_e": null, "mean_longitudinal_polar_phonon_meV": 68}, "ground_state": {"method": "r²SCAN+rVV10", "program": "dft", "energy_above_hull_meV_per_atom": 27, "magnetic_order": "none"}, "notes_on_the_results": {"notes": ["ε∞ is 3.75 and ε₀ is 10.7, and 1/ε∞ − 1/ε₀, as a mean over directions, is 0.170. The longitudinal polar modes that screen most lie between 29 and 125 meV. One mean stands for them only roughly.", "Electrons, at Γ: the conductivity mass is 1.1, and α uses ⟨√m⟩² = 1.2, over 2 bands. Summed over the polar modes, α is 2.72, and with a mean phonon of 67 meV the length √(ħ/2mω) is 6.9 Å. The polaron is bound by 190 meV, and its mass is 2.2. With the band's anisotropy, the coupling adds to the polaron's mass, to first order, as α = 3.44 would in a round band. The bands' mixing, which is left out, would make the polaron heavier. By direction and band, the masses run from about 0.56 to 8.9 or more, so one mass stands for them only roughly. The band is no ellipsoid, and by a rough estimate its warping could change the polaron's mass by a tenth to a fifth.", "Holes, at a point near k = (0, 0.33, 0.16): the conductivity mass is 4.4, and α uses ⟨√m⟩² = 3.7. Summed over the polar modes, α is 4.85, and with a mean phonon of 67 meV the length √(ħ/2mω) is 3.9 Å. The polaron is bound by 352 meV, and its mass is 19. With the band's anisotropy, the coupling adds to the polaron's mass, to first order, as α = 5.48 would in a round band. By direction and band, the masses run from about 2.0 to 9.0 or more, so one mass stands for them only roughly. So heavy a carrier, with so short a length, may really be a small polaron, which this model doesn't describe. The band is no ellipsoid, and by a rough estimate its warping could change the polaron's mass by over a fifth. So the polaron's mass counts as no value.", "Each band within 0.12 eV of an edge is calculated out to 0.4 Å⁻¹ from it, and interpolated smoothly between the calculated directions. The conductivity mass is from the carriers' mean squared speed in those bands, by Boltzmann's weights. Their kT is set to two fifths of the phonons' energy, so that a parabolic band's current would be carried at that energy.", "For the coupling and the range of masses, a band is taken as a parabola in each direction, which understates α and the polaron's mass where it flattens further out. Where it doesn't reach the phonons' energy, the parabola is fitted where it comes nearest to that, and is rough. In the coupling, a split-off band counts by its Boltzmann factor at 300 K, or is left out if it's over 0.04 eV away and flat in some direction. A polaron's mass is the conductivity mass times the factor that Feynman's whole solution gives for the ellipsoid that best fits its band.", "The lowest vibration at Γ, at 13 cm⁻¹, is too near zero to tell whether the crystal would distort.", "The remaining notes are on the crystal's structure and ground state.", "The crystal lies 27 meV per atom above another structure of this formula, one from the Materials Project in space group C2/c."]}, "run_times": {"this_property": ["r²SCAN+rVV10 finite-difference Γ-point phonons with their ground state (11 atoms, 4×4×4 k-mesh): 27 s on 16 vCPUs (AMD EPYC).", "r²SCAN DFPT permittivity and Born charges with their ground state (11 atoms, 4×4×4 k-mesh, further k-points of its own for the field's response): 9 s on 16 vCPUs (AMD EPYC).", "r²SCAN+rVV10 single point with band energies (11 atoms, 4×4×4 k-mesh, bands at 56 k-points): 15 s on 4 vCPUs (AMD EPYC).", "r²SCAN+rVV10 single point with band energies (11 atoms, 4×4×4 k-mesh, bands at 197 k-points): 10 s on 16 vCPUs (AMD EPYC).", "r²SCAN+rVV10 single point with band energies (11 atoms, 4×4×4 k-mesh, bands at 169 k-points): 17 s on 4 vCPUs (Intel Xeon).", "Together these used 14 vCPU-minutes."]}}